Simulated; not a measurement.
{"material": "amorphous Ge₁₇As₇Se₇₆", "family": "infrared chalcogenide glasses", "design": {"base": "Se", "second": "As", "second_percent": 7, "third": "Ge", "third_percent": 17, "fourth": null, "fourth_percent": 0}, "nominal_atomic_percent": {"As": 7.0, "Ge": 17.0, "Se": 76.0}, "method": "One cell of this glass, which learned potentials quenched from the melt and DFT then relaxed. One cell's values scatter about the glass's. The melts were cooled under a load, which was chosen to bring six trial glasses near their measured densities. So fast a quench leaves more disorder than a real glass has, and the composition may really crystallise or unmix. VASP then calculated the cells in r²SCAN+rVV10 at one k-point, without spin. A cell counts as relaxed if no force is over 0.15 eV/Å. A learned potential proposes how the ions follow a strain or a field, and directions in which it slides are pinned. That can leave one cell's modulus a fifth too high. The moduli are Voigt's averages, an upper bound. Neighbours are counted within 0.4 Å of the sum of their covalent radii but not across four-membered rings, and their means are over the atoms. The mean bond length averages each kind of bond's median. The formation energy is from the elements' crystals and molecules, whose runs had their own cutoff and k-meshes, with no correction. The electrons' responses are plain r²SCAN's. The spectrum is of independent electrons on a finer mesh, with the empty bands raised by HSE06's shift. Tauc's line is fitted where α is 100,000 to 400,000 per cm. The index is at 1550 nm, from that spectrum alone. The index leaves out the defects' absorption, below the Tauc gap or under 0.25 eV in r²SCAN. A nearly gapless cell's index can be a fifth from the others'.", "check_against_measurements": {"summary": "Against measurements on chalcogenide films and glasses, this method's mean error, and its root-mean-square error in a change, were: density 3% low and 4% (32 cases, and 1 with no value); Young's modulus 14% low and 20% (32 cases); index 7% high and 11% (18 cases); dielectric constant κ 4% high and 24% (8 cases, and 2 with no value); Tauc gap 22% low and 29% (27 cases). Over amorphous materials of all sorts, they were 1% high and 2% for 50 bond lengths, and 1% high and 13% for 53 coordination numbers. Between like materials the Tauc gap did no better than predicting no change. There were too few cases to judge dielectric constant κ. No formation energy or thermal conductivity was compared.", "properties": {"density": {"bar": "met", "least_change_taken_as_resolved": "10%"}, "Young's modulus": {"bar": "missed, with an error in a change of 20%, against a bar of 13% and 44% for predicting no change", "least_change_taken_as_resolved": "22%"}, "refractive index": {"bar": "missed, with an error in a change of 11%, against a bar of 3.5% and 22% for predicting no change", "least_change_taken_as_resolved": "13%"}, "mean bond length": {"bar": "missed, with an error in a change of 2.7% among films, against a bar of 2% and 22% for predicting no change", "least_change_taken_as_resolved": "4%"}, "mean coordination number": {"bar": "missed, with an error in a change of 13% (15% among films), against a bar of 10% and 69% for predicting no change", "least_change_taken_as_resolved": "17%"}}, "failed": {"Tauc gap, between like materials": "an error in a change of 29%, against a bar of 9% and 24% for predicting no change"}}, "atoms_in_the_cell": {"As": 8, "Ge": 17, "Se": 77}, "density_g_per_cm3": 4.21, "youngs_modulus_gpa": 11.145, "mean_coordination": 2.412, "mean_bond_length_angstrom": 2.382, "formation_energy_ev_per_atom": -0.086, "static_dielectric_constant": 8.447, "refractive_index": 2.528, "tauc_gap_ev": 1.797, "bulk_modulus_gpa": 11.186, "shear_modulus_gpa": 4.178, "electronic_dielectric_constant": 6.346, "hse06_gap_between_levels_at_gamma_ev": 1.734, "failures": [], "structure_from_the_learned_potential": {"cubic_cell_side_angstrom": 14.551, "positions_angstrom": {"As": [[0.443, 9.079, 10.854], [13.933, 5.941, 12.566], [3.647, 12.422, 10.507], [6.861, 7.097, 9.422], [6.819, 12.242, 5.541], [13.238, 1.515, 10.437], [5.976, 11.995, 1.982], [9.494, 13.496, 7.023]], "Ge": [[11.483, 9.025, 6.644], [6.844, 12.342, 13.531], [9.828, 7.171, 4.929], [3.759, 2.5, 0.035], [13.945, 13.7, 5.314], [9.104, 9.689, 0.154], [0.007, 10.842, 13.977], [13.31, 2.039, 4.417], [0.544, 11.775, 2.4], [3.393, 8.021, 9.067], [1.444, 6.595, 6.096], [3.145, 7.953, 3.164], [4.865, 5.754, 1.004], [1.168, 14.277, 8.49], [6.396, 2.549, 1.356], [6.833, 1.496, 5.846], [10.94, 6.513, 14.233]], "Se": [[2.907, 11.059, 5.111], [8.264, 3.129, 9.806], [11.261, 0.293, 9.719], [11.009, 9.143, 4.319], [5.859, 1.718, 13.764], [0.057, 12.553, 7.266], [8.296, 4.702, 11.563], [12.164, 14.19, 14.448], [11.067, 10.609, 0.791], [8.839, 8.104, 10.301], [11.89, 7.054, 12.127], [10.898, 4.143, 14.115], [7.933, 10.405, 12.779], [3.961, 12.408, 8.096], [13.538, 4.05, 5.696], [1.489, 13.45, 10.688], [8.499, 9.947, 8.784], [12.115, 2.453, 2.404], [10.156, 13.908, 13.19], [6.254, 4.637, 7.006], [1.786, 10.081, 12.622], [11.59, 0.142, 2.081], [10.659, 10.593, 8.266], [3.283, 14.542, 7.445], [13.825, 9.26, 7.038], [4.241, 2.253, 2.349], [5.322, 2.534, 7.396], [13.299, 11.896, 3.918], [4.788, 14.416, 11.173], [10.138, 1.087, 11.64], [5.716, 14.255, 4.782], [7.296, 3.278, 4.327], [3.658, 7.044, 6.903], [7.324, 12.766, 7.83], [2.612, 12.499, 3.297], [12.186, 3.665, 10.073], [14.129, 4.925, 10.361], [0.983, 7.865, 4.14], [0.781, 0.779, 4.268], [13.251, 4.07, 13.963], [6.881, 8.01, 2.965], [8.747, 7.363, 14.248], [12.026, 0.471, 5.69], [12.396, 5.688, 3.025], [1.362, 4.232, 5.747], [1.959, 1.25, 13.683], [8.966, 1.284, 6.846], [0.577, 12.975, 0.357], [14.299, 7.057, 7.697], [10.658, 6.871, 7.132], [1.897, 9.855, 9.084], [12.493, 10.719, 12.776], [7.538, 7.749, 5.221], [2.87, 6.388, 10.715], [9.089, 12.559, 4.829], [6.214, 5.738, 11.345], [4.738, 11.782, 14.499], [7.736, 10.122, 2.27], [1.119, 2.867, 12.202], [5.398, 9.038, 9.789], [8.181, 1.788, 2.665], [4.542, 9.614, 4.255], [12.187, 7.438, 1.469], [8.474, 4.481, 7.934], [5.076, 7.971, 0.207], [3.146, 2.808, 10.784], [7.022, 4.828, 1.076], [13.437, 10.835, 10.55], [10.16, 5.242, 3.587], [6.893, 13.447, 11.412], [7.784, 13.24, 0.99], [3.278, 4.771, 14.107], [14.521, 1.742, 8.404], [2.844, 4.466, 9.27], [2.841, 8.535, 0.862], [4.159, 5.825, 3.301], [0.044, 9.622, 1.509]]}}, "structure_relaxed_by_dft": {"cubic_cell_side_angstrom": 14.615, "positions_angstrom": {"As": [[0.412, 9.146, 10.92], [13.963, 5.946, 12.589], [3.781, 12.501, 10.518], [6.865, 7.162, 9.338], [6.805, 12.338, 5.532], [13.31, 1.438, 10.518], [6.004, 12.043, 1.997], [9.53, 13.576, 7.015]], "Ge": [[11.567, 9.063, 6.654], [6.892, 12.419, 13.606], [9.892, 7.185, 4.956], [3.808, 2.521, 14.613], [14.029, 13.754, 5.359], [9.117, 9.699, 0.161], [0.041, 10.877, 14.069], [13.349, 2.048, 4.465], [0.515, 11.821, 2.447], [3.357, 8.06, 9.065], [1.421, 6.578, 6.101], [3.147, 7.933, 3.189], [4.889, 5.75, 1.003], [1.255, 14.317, 8.496], [6.448, 2.552, 1.368], [6.839, 1.541, 5.862], [10.94, 6.532, 14.269]], "Se": [[2.86, 11.02, 5.163], [8.363, 3.207, 9.941], [11.217, 0.361, 9.838], [11.034, 9.174, 4.327], [5.928, 1.737, 13.81], [0.178, 12.566, 7.257], [8.295, 4.85, 11.634], [12.154, 14.128, 0.009], [11.06, 10.643, 0.795], [8.831, 8.156, 10.265], [11.899, 7.027, 12.144], [10.931, 4.152, 14.173], [7.938, 10.448, 12.862], [3.998, 12.411, 8.082], [13.565, 4.092, 5.725], [1.622, 13.536, 10.702], [8.554, 10.017, 8.754], [12.132, 2.46, 2.453], [10.173, 14.014, 13.32], [6.26, 4.633, 7.187], [1.808, 10.12, 12.704], [11.468, 0.183, 2.124], [10.754, 10.621, 8.29], [3.366, 14.554, 7.413], [13.907, 9.316, 7.105], [4.274, 2.267, 2.326], [5.366, 2.499, 7.512], [13.315, 11.975, 3.948], [4.91, 14.513, 11.164], [10.239, 1.189, 11.82], [5.73, 14.378, 4.734], [7.288, 3.356, 4.358], [3.634, 7.032, 6.915], [7.331, 12.887, 7.805], [2.574, 12.52, 3.386], [12.305, 3.601, 10.102], [14.201, 4.938, 10.371], [0.957, 7.799, 4.112], [0.779, 0.804, 4.325], [13.277, 4.1, 14.045], [6.921, 7.994, 2.988], [8.738, 7.4, 14.215], [12.12, 0.466, 5.786], [12.429, 5.722, 2.983], [1.321, 4.19, 5.859], [2.044, 1.249, 13.663], [8.992, 1.305, 6.834], [0.6, 13.024, 0.39], [14.374, 7.102, 7.721], [10.741, 6.912, 7.159], [1.892, 9.914, 9.163], [12.584, 10.737, 12.87], [7.584, 7.752, 5.229], [2.832, 6.45, 10.733], [9.095, 12.645, 4.834], [6.201, 5.825, 11.284], [4.773, 11.865, 14.572], [7.786, 10.149, 2.313], [1.197, 2.865, 12.179], [5.373, 9.098, 9.705], [8.238, 1.87, 2.743], [4.515, 9.611, 4.284], [12.132, 7.497, 1.466], [8.525, 4.472, 7.999], [5.093, 7.988, 0.241], [3.221, 2.864, 10.779], [7.061, 4.841, 1.07], [13.535, 10.963, 10.642], [10.211, 5.25, 3.619], [6.998, 13.522, 11.495], [7.816, 13.302, 1.019], [3.294, 4.792, 14.153], [14.607, 1.684, 8.481], [2.886, 4.522, 9.265], [2.858, 8.569, 0.896], [4.195, 5.809, 3.304], [0.052, 9.67, 1.552]]}}, "run_times": ["melt and quench on a learned NEP in LAMMPS, and an anneal on PET-MAD-S 1.6, 6 runs (97 to 102 atoms): 922 to 1,156 s each on 4 vCPUs (AMD EPYC).", "r²SCAN+rVV10 relaxation in VASP, 6 runs (97 to 102 atoms): 241 to 1,793 s each on 16 vCPUs (AMD EPYC, Intel Xeon).", "r²SCAN response to a field in VASP, 4 runs (97 to 102 atoms): 1,547 to 3,221 s each on 16 vCPUs (AMD EPYC).", "r²SCAN+rVV10 force constants in VASP, 4 runs (97 to 102 atoms): 674 to 777 s each on 16 vCPUs (AMD EPYC).", "r²SCAN+rVV10 elastic constants in VASP, 6 runs (97 to 102 atoms): 1,006 to 2,025 s each on 16 vCPUs (AMD EPYC).", "HSE06 levels in VASP, 4 runs (97 to 102 atoms): 200 to 320 s each on 16 vCPUs (AMD EPYC).", "r²SCAN optical spectrum in VASP, 4 runs (97 to 102 atoms): 684 to 1,839 s each on 16 vCPUs (AMD EPYC)."]}